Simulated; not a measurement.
{"formula": "SrNb4O8", "space_group": "Cm", "property": "band gap", "method": {"name": "HSE06, without phonons or spin–orbit coupling", "program": "dft", "known_error": "In our tests HSE06 closed several narrow gaps, of up to 0.3 eV, and an optical one of 0.75 eV. A zero can also be false where the real crystal has a lower symmetry."}, "notes": ["The calculation keeps the crystal's symmetry, so it could miss a gap that needs orbitals or charges to order, or atoms to pair."], "structure": {"cell": {"a": 9.721, "b": 10.5, "c": 9.714, "beta": 95.38}, "sites": [["Sr", "2a", 0, 0, 0], ["Sr", "2a", 0.2527, 0, 0.2485], ["Sr", "2a", 0.5376, 0, 0.5321], ["Nb", "2a", 0.0282, 0, 0.5284], ["Nb", "2a", 0.2287, 0, 0.7264], ["Nb", "2a", 0.5317, 0, 0.0252], ["Nb", "2a", 0.7295, 0, 0.2256], ["Nb", "4b", 0.013, 0.215, 0.7413], ["Nb", "4b", 0.0177, 0.2835, 0.2427], ["Nb", "4b", 0.2419, 0.2841, 0.0078], ["Nb", "4b", 0.2478, 0.2156, 0.5165], ["O", "4b", 0.0829, 0.361, 0.8953], ["O", "4b", 0.0931, 0.134, 0.3926], ["O", "4b", 0.1294, 0.1776, 0.1267], ["O", "4b", 0.1373, 0.3148, 0.634], ["O", "4b", 0.1682, 0.1324, 0.8638], ["O", "4b", 0.1745, 0.3639, 0.3634], ["O", "4b", 0.3646, 0.3648, 0.1662], ["O", "4b", 0.3684, 0.1332, 0.6703], ["O", "4b", 0.3778, 0.3269, 0.8771], ["O", "4b", 0.3872, 0.1639, 0.3815], ["O", "4b", 0.3952, 0.1336, 0.0892], ["O", "4b", 0.3994, 0.3605, 0.5804]], "relaxed_in": "r²SCAN", "starting_structure": "a guess, made by putting other elements into another crystal's structure, and relaxing or resizing it with learned potentials"}, "values": {"band_gap_eV": 0.0}, "ground_state": {"method": "r²SCAN", "program": "dft", "energy_above_hull_meV_per_atom": 23, "band_gap_eV": 0.0, "magnetic_order": "none"}, "run_times": {"this_property": ["HSE06 single point with band energies (39 atoms, 32 k-points, bands at 4 k-points): 5.5 min on 32 vCPUs (AMD EPYC).", "HSE06 single point (39 atoms, 32 k-points): 3.5 min on 32 vCPUs (AMD EPYC).", "Together these used 4.8 vCPU-hours."]}}